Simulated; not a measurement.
{"subject": "Segregation of B as an interstitial to the (211) twin boundary of WSi2 (C11b)", "series": ["Guests as interstitials at the (211) twin boundary of WSi2 (C11b), in which the guest changes", "B as an interstitial at the grain boundaries of WSi2 (C11b), in which the boundary changes"], "method": "Plane-wave PAW r²SCAN, at a cutoff of 330 eV, with no spin–orbit coupling, zero-point energy or entropy. The periodic cell has 162 sites and one guest for every 0.85 nm² of the boundary, 8.4 Å from its images. Its size is fixed, and its second boundary, whose atoms are held, is 12.9 Å away. The learned potential PET-MAD proposed forms at the boundary from 66 starts. r²SCAN relaxed 6 of those forms, mostly the likeliest to be lowest. The perfect crystal, in a cell of 81 sites, was searched likewise. Throughout, the perfect crystal included, the guest is an added atom. It may prefer another sort of site, which isn't compared here. A guest beside a vacancy wasn't tried, and a large one may lie lower there. Relaxations ran to 0.015 eV/Å, looser than the program's default, on 4 k-points with a Gaussian smearing of 0.25 eV. Each energy is a single point on 27 k-points, at a smearing of 0.15 eV, with a search for lower electronic states, extrapolated to no smearing. In those the program solves a few k-points and interpolates to the rest, which isn't its default, and the search's trials take a coarser mesh. The other cells' meshes are about as dense. The other methods are such single points on r²SCAN's lowest structures, scaled to their own volume of WSi2: PBEsol (330 eV, lengths × 0.9988) and RPBE (330 eV, lengths × 1.011). Neighbours are an element's atoms up to 1.25 times as far as its nearest. A segregation energy is a form's energy less that of the guest's lowest form in the perfect crystal, so a negative one means that the boundary binds it. The perfect crystal's lowest form was also relaxed in r²SCAN in a cell of 432 sites. That changes its lowest energy by -0.40 eV in r²SCAN, -0.30 eV in PBEsol and -0.27 eV in RPBE, and the segregation energies count from there. Whether the guest would dissolve or precipitate isn't tested.", "known_errors": "In our tests on 6 cases in conducting compounds, twice the area moved the lowest segregation energy by 0.03 eV on average (3% of the mean size, and at most 0.05 eV), and the change in the work of separation by 0.02 eV on average (2% of the mean size, and at most 0.03 eV). Harder searches on other potentials found a form over 0.05 eV lower, in the bulk or at the boundary, in 1 of 20 random cases, and on the faces in 1 of 20. The wider cells were of NiAl, RuAl and TiN, the searches were in those, ZrN and TaN, and neither had a silicide or an antisite. An added guest in a conducting compound has many forms. In MoSi2 and WSi2 a defect's energy can converge slowly with the cell's size. So a weak binding's sign may differ at a lower coverage. ", "lab_check": "Too few measurements could be compared to pass or fail our segregation energies in conducting compounds. Against the only one, a loosely measured free energy in NiAl, r²SCAN bound the guest too strongly, by 438% of the measured size.", "clean_boundary": {"method": "r²SCAN", "crystal": "C11b", "disorientation_deg": 42.16, "energy_J_m2": 1.596, "excess_volume_A": 0.22, "work_of_separation_J_m2": 3.33, "roomiest_hole_radius_A": 2.23, "roomiest_hole_radius_in_the_bulk_A": 1.74, "repeat_in_coincidence_cells": 1, "found_by": "A search of 1,173 trials on interatomic potentials, ranked by the learned PET-MAD, varied the grains' slide, the boundary's number of atoms and its repeat, at the crystal's composition. r²SCAN relaxed the lowest candidates, and this is the lowest of those that ended soundly, or the simplest that ties with it."}, "in_the_perfect_crystal": [{"form": "interstitial", "r²SCAN": {"nearest_site_of_the_clean_cell_A": 1.74, "guest_to_neighbours_A": {"Si": [1.99, 1.99, 1.99, 1.99], "W": [2.49, 2.49, 2.49, 2.49]}, "guest_Voronoi_volume_A3": 8.9, "largest_move_of_the_host_A": 0.26, "guest_Bader_charge_e": -2.38}}], "at_the_boundary": [{"form": "interstitial, on the plane", "such_places_per_nm2": 3.51, "r²SCAN": {"nearest_site_of_the_clean_cell_A": 1.27, "guest_to_neighbours_A": {"Si": [1.88, 1.91, 1.95], "W": [2.27, 2.3, 2.66]}, "guest_Voronoi_volume_A3": 10.8, "largest_move_of_the_host_A": 0.84, "guest_Bader_charge_e": -2.35, "segregation_energy_eV": -1.71}}, {"form": "interstitial, 1.1 Å from the plane", "such_places_per_nm2": 7.02, "r²SCAN": {"nearest_site_of_the_clean_cell_A": 1.14, "guest_to_neighbours_A": {"Si": [1.9, 2.2], "W": [2.11, 2.3, 2.57]}, "guest_Voronoi_volume_A3": 10.9, "largest_move_of_the_host_A": 0.8, "guest_Bader_charge_e": -1.21, "segregation_energy_eV": -1.41}}, {"form": "interstitial, on the plane", "such_places_per_nm2": 3.51, "r²SCAN": {"nearest_site_of_the_clean_cell_A": 2.06, "guest_to_neighbours_A": {"Si": [2.06, 2.06, 2.41, 2.44, 2.44], "W": [2.21, 2.21, 2.29]}, "guest_Voronoi_volume_A3": 9.6, "largest_move_of_the_host_A": 0.16, "guest_Bader_charge_e": -1.4, "segregation_energy_eV": -1.17}}, {"form": "interstitial, 1.7 Å from the plane", "such_places_per_nm2": 7.02, "r²SCAN": {"nearest_site_of_the_clean_cell_A": 1.73, "guest_to_neighbours_A": {"Si": [2.0, 2.02, 2.11, 2.2], "W": [2.4, 2.43, 2.52, 2.72]}, "guest_Voronoi_volume_A3": 9.9, "largest_move_of_the_host_A": 0.33, "guest_Bader_charge_e": -1.79, "segregation_energy_eV": -1.11}}, {"form": "interstitial, on the plane", "such_places_per_nm2": 3.51, "r²SCAN": {"nearest_site_of_the_clean_cell_A": 1.78, "guest_to_neighbours_A": {"Si": [1.92, 1.96, 2.17, 2.31], "W": [2.11, 2.13]}, "guest_Voronoi_volume_A3": 9.9, "largest_move_of_the_host_A": 0.68, "guest_Bader_charge_e": -1.94, "segregation_energy_eV": -1.02}}], "lowest_form": {"segregation_energy_eV": {"r²SCAN": -1.71, "PBEsol": -1.55, "RPBE": -1.64}, "agreement": "The methods agree on the sign. In r²SCAN, PBEsol and RPBE the boundary binds the guest. They span 0.16 eV, or 9% of the largest."}, "cohesion": {"method": "The cell is parted at the weakest cut that was found for the clean boundary (others may be as weak) by 13 Å of vacuum, with a dipole correction, and relaxed. The change in the work of separation is the guest's energy on the faces less that in its lowest form at the boundary (Rice and Wang's measure), so a positive one strengthens it and a negative one embrittles it. This is ideal brittle parting, with no plasticity, and it matters only as far as the guest gathers there. r²SCAN relaxed 3 of the potential's forms on the faces.", "lab_check": "Too few measurements could be compared to pass or fail our changes to cohesion in conducting compounds. r²SCAN had the right sign for 0 of 2 guests that mechanical tests find to strengthen NiAl's boundaries, or for 2 of 2 with the guest left where the cut finds it. No other compound was checked.", "with_the_guest_in_its_lowest_form_on_or_just_under_either_face": {"form": "added, 0.8 Å beneath the outermost plane of a face that ends in Si, though open to the vacuum", "r²SCAN": {"guest_to_neighbours_A": {"Si": [1.99, 2.01, 2.06], "W": [2.24, 2.46, 2.54]}, "largest_move_of_the_host_A": 0.37, "guest_Bader_charge_e": -1.81, "change_in_work_function_eV": 0.08, "segregation_energy_eV": -2.76}, "change_in_work_of_separation_eV_per_guest": {"r²SCAN": -1.05, "PBEsol": -1.08, "RPBE": -0.96}, "at_this_coverage": {"r²SCAN": {"J_m2": -0.2, "percent_of_the_clean_work": -5.9}}, "agreement": "The methods agree on the sign. In r²SCAN, PBEsol and RPBE it lowers the work of separation of the boundary. They span 0.12 eV, or 11% of the largest."}, "with_the_guest_left_where_that_cut_finds_it": {"form": "added, 0.5 Å beyond the outermost plane of a face that ends in Si", "r²SCAN": {"guest_to_neighbours_A": {"Si": [1.89, 1.9], "W": [2.31, 2.38]}, "largest_move_of_the_host_A": 0.58, "guest_Bader_charge_e": -1.81, "change_in_work_function_eV": 0.17, "segregation_energy_eV": -2.06}, "change_in_work_of_separation_eV_per_guest": {"r²SCAN": -0.35, "PBEsol": -0.41, "RPBE": -0.35}, "at_this_coverage": {"r²SCAN": {"J_m2": -0.07, "percent_of_the_clean_work": -2.0}}, "agreement": "The methods agree on the sign. In r²SCAN, PBEsol and RPBE it lowers the work of this parting, which isn't the easiest. They span 0.06 eV, or 15% of the largest."}}, "structure": {"about": "The lowest form at the boundary, relaxed in r²SCAN, in Å, from the guest outwards. The boundary is normal to z.", "cell": [[9.336, 3.967, 0.0], [-2.873, 7.935, 0.0], [0.0, 0.0, 25.862]], "atoms": "B 0.00 0.00 0.00; Si 1.69 0.39 0.72; Si -0.79 -1.14 -1.31; Si -0.78 -1.18 1.34; W -0.74 1.49 -1.55; W -0.68 1.49 1.62; W 1.44 -2.24 0.07; Si 1.49 2.80 -1.14; Si 0.10 -0.13 -3.40; Si 2.18 -1.31 -2.38; Si -2.86 0.13 -1.99; Si -2.83 0.14 2.07; Si 1.53 2.92 1.23; Si 0.08 -0.15 3.52; Si -1.65 3.19 0.05; Si 2.23 -1.34 2.53; Si -1.00 -3.50 0.01; Si 3.56 -0.88 0.00; Si -3.74 -0.80 0.05; W 2.24 1.25 -2.94; W 2.25 1.24 2.99; W -3.61 1.69 0.05; W 0.08 -2.72 -2.94; W 3.67 1.66 0.06; W 0.11 -2.71 3.04; W -2.85 -2.49 -1.54; W -2.82 -2.49 1.64; Si 0.06 2.40 -3.83; Si -0.65 4.08 -1.97; Si -2.84 2.66 -2.43; Si 0.08 2.40 3.93; Si -0.64 4.09 2.06; Si -2.82 2.67 2.51; Si -2.10 -1.58 -3.85; Si -2.09 -1.58 3.95; Si 4.36 0.11 -2.00; Si 4.42 0.08 2.07; W -2.09 1.00 -4.32; W -2.07 1.00 4.41; W 4.38 -2.53 -1.55; W 4.39 -2.50 1.64; Si 3.35 4.39 -0.01; Si 2.24 3.80 -3.39; Si 0.78 -1.84 -5.23; Si 4.33 2.66 -2.41; Si 2.27 3.82 3.49; Si 2.95 -0.43 -4.80; Si 4.37 2.66 2.51; Si 0.80 -1.85 5.34; Si -2.07 -4.12 -3.40; Si 2.96 -0.42 4.90; Si -2.05 -4.12 3.49; W 0.79 0.73 -5.73; W -4.95 1.25 -2.92; Si -2.79 -5.07 -1.17; Si -2.76 -5.07 1.26; W -4.93 1.25 3.03; W 0.81 0.73 5.82; W 2.94 -2.97 -4.31; W 2.97 -2.98 4.41; Si -2.08 3.55 -4.81; Si 2.94 2.12 -5.24; Si -1.36 -0.67 -6.20; Si -2.06 3.55 4.91; Si -4.24 -0.42 -4.81; Si -1.35 -0.67 6.30; Si -4.22 -0.42 4.91; Si 2.96 2.12 5.37; Si 5.09 -1.59 -3.83; Si 5.11 -1.58 3.94; W -1.37 -3.24 -5.73; W -4.24 -2.98 -4.31; W -4.23 -2.97 4.40; W -1.36 -3.24 5.83; Si -1.37 1.87 -6.66; Si 0.79 3.30 -6.19; Si -4.25 2.12 -5.24; Si -4.23 2.13 5.34; Si -1.36 1.87 6.76; Si 0.80 3.30 6.30; Si -3.52 -2.10 -6.66; Si 1.52 -0.93 -7.62; Si 3.66 -2.10 -6.66; Si -3.51 -2.10 6.76; Si 1.53 -0.93 7.73; W -3.52 0.47 -7.13; W 2.94 4.69 -5.73; Si 3.67 -2.10 6.76; W 3.67 0.47 -7.12; W -3.50 0.47 7.22; W 2.96 4.69 5.83; W 1.51 -3.50 -7.13; W 3.68 0.47 7.22; W 1.52 -3.50 7.22; Si 1.51 1.61 -8.05; Si -0.65 -2.35 -8.05; Si 1.51 1.61 8.16; Si -3.52 -4.64 -6.20; Si -0.64 -2.35 8.15; Si -3.50 -4.64 6.30; W -0.64 0.20 -8.55; W -0.63 0.20 8.64; Si -3.51 3.04 -7.63; Si 3.67 3.04 -7.62; Si -3.50 3.04 7.72; Si 3.68 3.04 7.73; Si -0.63 2.77 -9.03; Si -2.79 -1.20 -9.03; Si -0.63 2.77 9.13; Si -2.78 -1.20 9.13; W 1.51 4.17 -8.55; W 1.52 4.17 8.65; W -2.80 -3.77 -8.55; W -2.79 -3.77 8.65; Si -2.82 1.34 -9.46; Si -5.68 1.61 -8.05; Si -2.81 1.34 9.56; Si -5.67 1.61 8.15; Si 2.21 -2.63 -9.46; Si 4.39 -1.20 -9.03; Si 2.21 -2.63 9.56; W 2.22 -0.06 -9.93; Si 4.40 -1.20 9.13; W 2.23 -0.06 10.03; Si 4.36 1.34 -9.46; Si 0.12 -1.47 -10.44; Si 4.37 1.34 9.57; Si 0.12 -1.46 10.54; W 0.07 -4.02 -9.93; W 0.07 -4.02 10.03; Si 0.09 1.08 -10.89; Si 2.27 2.50 -10.44; Si 0.09 1.08 10.99; Si 2.27 2.50 10.55; W -4.96 -0.06 -9.93; W -4.95 -0.06 10.03; Si -2.06 -2.89 -10.89; W -2.06 -0.29 -11.31; Si -2.06 -2.89 10.99; W -2.06 -0.29 11.41; W 0.10 3.68 -11.31; Si -2.04 -5.43 -10.44; W 0.10 3.68 11.41; Si -2.04 -5.43 10.54; Si -2.09 2.29 -11.67; Si 2.94 -1.68 -11.67; Si -2.09 2.29 11.77; Si 2.25 5.04 -10.89; Si 2.94 -1.68 11.77; Si 2.25 5.04 10.99; W 5.12 -0.29 -11.31; W 5.12 -0.29 11.41; Si -4.24 -1.68 -11.67; Si -4.24 -1.68 11.77; W 0.88 -0.49 -12.88; Si -1.10 -1.96 -12.88; Si 1.06 2.01 -12.88; Si 3.29 0.74 -12.88; Si 1.13 -3.23 -12.88; Si -3.89 0.74 -12.88; W 3.04 3.48 -12.88; W -1.27 -4.45 -12.88; Si 6.08 -1.96 -12.88"}, "run_times": ["relaxations with the learned potential PET-MAD, which propose the guest's sites, 3 runs (81 to 162 atoms): 109 to 504 s each on 16 vCPUs (AMD EPYC, Intel Xeon).", "r²SCAN relaxation, 21 runs (81 to 163 atoms): 47 to 533 s each on 8 vCPUs (AMD EPYC, Intel Xeon).", "r²SCAN single point, with a search for lower electronic states, in the DFT code, 4 runs (81 to 82 atoms): 194 to 256 s each on 8 vCPUs (AMD EPYC).", "PBEsol stresses of the perfect crystal, for its lattice, in the DFT code (3 atoms): 22 s on 16 vCPUs (AMD EPYC).", "PBEsol single point, with a search for lower electronic states, in the DFT code, 4 runs (81 to 82 atoms): 87 to 320 s each on 8 vCPUs (AMD EPYC, Intel Xeon).", "RPBE stresses of the perfect crystal, for its lattice, in the DFT code (3 atoms): 25 s on 16 vCPUs (AMD EPYC).", "RPBE single point, with a search for lower electronic states, in the DFT code, 4 runs (81 to 82 atoms): 109 to 340 s each on 8 vCPUs (AMD EPYC, Intel Xeon).", "r²SCAN single point, with a search for lower electronic states, in the DFT code, 3 runs (162 to 433 atoms): 28 to 52 s each on one H100.", "r²SCAN single point, with a search for lower electronic states, in the DFT code, 5 runs (163 atoms): 271 to 553 s each on 16 vCPUs (AMD EPYC).", "PBEsol single point, with a search for lower electronic states, in the DFT code, 5 runs (162 to 163 atoms): 15 to 22 s each on one H200.", "RPBE single point, with a search for lower electronic states, in the DFT code, 3 runs (163 atoms): 20 to 23 s each on one H200.", "RPBE single point, with a search for lower electronic states, in the DFT code, 4 runs (162 to 433 atoms): 19 to 31 s each on one H100.", "r²SCAN single point, with a search for lower electronic states, in the DFT code, 3 runs (162 to 163 atoms): 35 to 42 s each on one H200.", "r²SCAN relaxation (433 atoms): 16 s on one H100.", "PBEsol single point, with a search for lower electronic states, in the DFT code, 2 runs (432 to 433 atoms): 20 to 29 s each on one H100."]}